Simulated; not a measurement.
{"formula": "Sr2Pd5Zn4", "space_group": "Fmmm", "property": "Bader charges", "method": {"name": "r²SCAN, with Bader's analysis of the density", "program": "our DFT code", "known_error": "In our tests on over 100 crystals, our DFT code's and VASP's mean charges of an element differed by 0.01 e in the median, and by about 0.3 e at most, in perchlorates, where our DFT code's match a calculation with all the electrons."}, "notes": ["Sites are numbered by element in the order of the structure's list, and are given only where an element's atoms differ by 0.05 e or more.", "A Bader charge is not an oxidation state: in a salt it's usually smaller, and in an alloy it also counts how the atoms share the space.", "Our own script averages the atoms' charges, and gives any maximum of the density on a bond between two like atoms of a non-metal or metalloid to those atoms.", "Electrons between the atoms, as in an electride, count as an atom's unless the density has a maximum there."], "structure": {"cell": {"a": 5.759, "b": 9.778, "c": 15.22}, "sites": [["Sr", "8i", 0, 0, 0.3673], ["Pd", "4a", 0, 0, 0], ["Pd", "8e", 0.25, 0.25, 0], ["Pd", "8f", 0.25, 0.25, 0.25], ["Zn", "16m", 0, 0.1611, 0.1283]], "relaxed_in": "r²SCAN", "starting_structure": "a calculated one from the Alexandria database"}, "values": {"mean_charges_e": {"Sr": 1.42, "Pd": -0.7, "Zn": 0.17}, "charges_of_unlike_sites_e": {"Pd1": -0.67, "Pd2": -0.6, "Pd3": -0.82}, "mean_basin_volumes_Å3": {"Sr": 19.4, "Pd": 22.4, "Zn": 15.8}}, "ground_state": {"method": "r²SCAN", "program": "our DFT code", "energy_above_hull_meV_per_atom": 34, "magnetic_order": "none"}, "run_times": {"this_property": ["Our DFT code, r²SCAN single point with Bader charges (11 atoms, 448 k-points): 48 s on 4 vCPUs (AMD EPYC)."]}}